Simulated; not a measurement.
{"formula": "K4Dy3PuS8", "space_group": "R-3m", "property": "band gap", "method": {"name": "HSE06, without phonons or spin–orbit coupling", "program": "our DFT code", "known_error": "We have no test on such magnets, and in our tests on four magnetic dioxides of actinides HSE06 missed the measured gap by 0.3 eV on average."}, "notes": ["Whether the gap is direct is left open, since the calculated cell is nearly 4 copies of a smaller one, whose bands it folds together.", "Real 4f levels can lie within the gap, and absorb light below it.", "Spin–orbit coupling, which is left out, splits a partly filled f shell, and may change this gap markedly.", "The remaining notes are on the crystal's structure and ground state.", "Dy is calculated as trivalent, with its 4f electrons held in the core, so their moment and levels are left out. Its PAW file is pslibrary's, regenerated with an added f projector that was set by agreement with VASP.", "A partly filled 5f shell has several states in r²SCAN, and a calculation can end in one that is up to 0.1 eV per atom above the lowest, with another gap and another ranking of the magnetic orders.", "r²SCAN puts the filled 5f levels of plutonium too high and the empty ones too low, so the real gap may be much wider than r²SCAN's.", "The ground state's values with spin–orbit coupling are our DFT code's without it, plus the changes that VASP finds in r²SCAN, since our DFT code can't add it with our PAW files that hold 4f electrons in the core.", "r²SCAN+rVV10 can choose the wrong magnetic order, or give one to a crystal that really has none."], "caution": "The crystal's structure or ground state is in some doubt; see the notes after the results.", "structure": {"cell": {"a": 8.092, "c": 21.768}, "sites": [["K", "3a", 0, 0, 0], ["K", "9e", 0.5, 0, 0], ["Dy", "9d", 0.5, 0, 0.5], ["Pu", "3b", 0, 0, 0.5], ["S", "6c", 0, 0, 0.2347], ["S", "18h", 0.1641, 0.8359, 0.0984]], "relaxed_in": "r²SCAN+rVV10", "starting_structure": "a calculated one from the Alexandria database"}, "values": {"band_gap_eV": 2.37, "gap_type": null, "least_direct_gap_eV": null, "band_gap_with_spin_orbit_eV": null}, "ground_state": {"method": "r²SCAN+rVV10", "program": "our DFT code", "energy_above_hull_meV_per_atom": 1, "band_gap_eV": 0.95, "band_gap_with_spin_orbit_eV": 0.81, "magnetic_order_without_4f_moments": "ferromagnetic", "kind_of_order_is_decided_in_this_method": false}, "notes_on_the_results": {"notes": ["HSE06 with spin–orbit coupling isn't set up here for magnets. The change that the coupling makes in VASP's r²SCAN would leave a gap of 2.23 eV, but what it does to this partly filled shell there needn't hold in HSE06.", "The remaining notes are on the crystal's structure and ground state.", "The ground state's moments on plutonium are the spins alone, without the orbital moments that spin–orbit coupling brings. The real moments on plutonium, and their order, may be quite different, or they may vanish.", "The magnetic order is undecided, since the lowest states are too close to rank with confidence.", "The ground state's band edges weren't searched for again with spin–orbit coupling, so its gap with that may be too wide."]}, "run_times": {"this_property": ["Our DFT code, HSE06 single point with band energies, 2 runs (16 atoms, 16 k-points, bands at 6 k-points, spin-polarised): 9.2 to 9.5 min each on 16 vCPUs (Intel Xeon).", "Our DFT code, PBEsol+U single point, 2 runs (16 atoms, 9 k-points, spin-polarised): 6 to 10 s each on 4 vCPUs (AMD EPYC).", "Our DFT code, PBEsol+U search for the lowest filling of the orbitals (16 atoms, 9 k-points, spin-polarised, light settings): 28 s on 4 vCPUs (AMD EPYC).", "Together these used 5.0 vCPU-hours."]}}